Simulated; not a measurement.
{"conductor": "TiSi2 (C54)", "space_group": "Fddd", "boundary": "(011) twin boundary", "disorientation_deg": 88, "guest": "Si in place of Ti", "series": ["The resistance that guests add to the (011) twin boundary of TiSi2 (C54)", "The resistance that Si adds to conductors' grain boundaries"], "method": "Landauer transmission at zero bias between two semi-infinite perfect crystals, from plane-wave PAW DFT in our DFT code, in r²SCAN, PBEsol and LAK (the meta-GGA of Lebeda, Aschebrock and Kümmel), all on one structure. The junction's potential comes from a slab of 98 atoms, with about 15 Å or more of each crystal, k-points that span 38 Å or more, a Gaussian smearing of 0.1 eV and no search for lower electronic states. Each crystal's potential comes from a bulk run of its own. The plane waves fade out smoothly around 360 eV in r²SCAN, 330 eV in PBEsol and 570 eV in LAK. The conductance per area, G, is averaged over the electrons' energies at 300 K, with the atoms at rest, and is summed over 1,394 inequivalent k-points in r²SCAN, which the program refined. With G₁ and G₂ the perfect crystals' ballistic conductances, the specific resistance is 1/G − (1/G₁ + 1/G₂)/2, a formula that takes the arriving electrons' directions to be randomised. 1 fΩ m² is 10⁻¹⁵ Ω m². Those sizes and methods are of the cell with 3.53 guests per nm². The clean boundary has the same cutoffs, in its own repeat.", "structure_found_by": "The clean boundary is flat, ordered and at 0 K. 1,394 trials on interatomic potentials, ranked by the learned potential PET-MAD, proposed its forms, at the crystal's own composition. r²SCAN relaxed the best in a periodic bicrystal, whose boundaries are about 12 Å apart, and this is the lowest that ended soundly, or the simplest that ties with it. It was then set between two perfect crystals at r²SCAN's lattice, which were held at the offset of that bicrystal's grains, and r²SCAN relaxed the 19 Å between them again, in a slab with about 7 Å or more of each. At 0.88 guests per nm², a learned potential proposed the guest's sites, r²SCAN relaxed 2 of them, and the lowest sound one was taken. Each denser cell starts from that site in a smaller repeat, with no new search, so it needn't be the lowest form at its coverage, and whether it would form wasn't calculated. Every cell was relaxed as a bicrystal with guests at one of its two boundaries, whose grains could part and slide, and then between perfect crystals as the clean one was. The guests are an ordered array, and not a random one. The dilute guest had no moment over 0.1 μB, so no cell has spin.", "tests": "On 15 ordered grain boundaries in 11 conductors, 25 Å of each crystal in the slab changed the resistance by at most 0.5%. Relaxing a region about 10 Å thicker around each of those boundaries changed its resistance by at most 2%. As a second code, SIESTA with TBtrans repeated 200 of our smaller ordered boundaries in PBEsol, on the same structures and by the same formula. Of those, 95 had a guest, and 183 were drawn at random. It gave no result on 2 more. Our DFT code's whole resistance differed from SIESTA's by a median 1.3%, and by at most 20%. In seven null tests, in which the guest was the host's own atom in a shaken supercell, the resistance came within 1.5% of the clean boundary's, and our margin for a real change is twice that. Without the refined run, what the guests add in the main method moved by a median 0.2% of the clean boundary's resistance, and by at most 3%, in 51 cells of 19 cases. A null test at copper's coherent twin was then 3.6% off, so without that run the margin is 7% at a boundary that reflects under a tenth.", "lab_check": "We found no usable measurement of what a known amount of an impurity adds to a boundary's resistance. On elemental metals' clean boundaries this method missed its lab check, as in earlier studies, since real polycrystals resisted up to several times as much.", "the_dilute_site": {"about": "In r²SCAN, PBEsol and RPBE, on r²SCAN's structures, scaled to each method's lattice, at a fixed length and at 0 K. A negative energy favours the boundary over the guest's lowest such site in the bulk. In 20 tests, twice the area moved such an energy by about 0.04 eV on average (3 to 6% of the mean size), and by 0.2 eV at most. The lab check above isn't of these energies.", "sort": "in place of Ti", "distance_from_the_boundary's_plane_A": 0.27}, "by_coverage": [{"guests_per_nm2": 0.88, "guests'_spacing_along_their_rows_and_between_those_A": [11.2, 10.1], "doubts": ["Some of these results are doubtful; see the notes after them."], "results": {"r²SCAN": {"specific_resistance_fOhm_m2": 1.01, "conductance_per_fOhm_m2": 0.378, "perfect_crystal's_ballistic_conductance_per_fOhm_m2": 0.612, "percent_of_channels_reflected": 38.3, "program's_estimate_of_the_k_sum's_error_in_the_conductance_percent": 0.7}, "PBEsol": {"specific_resistance_fOhm_m2": 0.985, "conductance_per_fOhm_m2": 0.3815, "perfect_crystal's_ballistic_conductance_per_fOhm_m2": 0.611, "percent_of_channels_reflected": 37.6, "program's_estimate_of_the_k_sum's_error_in_the_conductance_percent": 0.8}, "LAK": {"specific_resistance_fOhm_m2": 0.996, "conductance_per_fOhm_m2": 0.3816, "perfect_crystal's_ballistic_conductance_per_fOhm_m2": 0.615, "percent_of_channels_reflected": 38.0, "program's_estimate_of_the_k_sum's_error_in_the_conductance_percent": 0.8}}, "clean_boundary's_specific_resistance_fOhm_m2": {"r²SCAN": 0.827, "PBEsol": 0.783, "LAK": 0.814}, "added_resistance_fOhm_m2": {"r²SCAN": 0.186, "PBEsol": 0.202, "LAK": 0.182}, "added_as_percent_of_the_clean": {"r²SCAN": 22, "PBEsol": 26, "LAK": 22}, "agreement": "All 3 methods with a value have it raise the resistance, by 22% to 26%.", "in_r²SCAN": {"guest's_neighbours_within_1.25_times_its_shortest_bonds_A": {"Si": [2.43, 2.61, 2.64, 2.77, 2.77, 2.82, 2.91, 2.97, 3.08, 3.12], "Ti": [2.74, 2.97]}, "widening_over_the_clean_boundary_A": 0.02, "grains'_slide_from_the_start_A": 0.02, "largest_change_in_a_distance_under_3.5_A_from_the_start_A": 0.03, "guest's_Bader_charge_e": -0.11}, "notes_on_the_results": {"doubts": ["In r²SCAN and PBEsol and LAK this cell or the clean one lacks the second, refined self-consistent run, so their difference is less sure."]}}, {"guests_per_nm2": 3.53, "guests'_spacing_along_their_rows_and_between_those_A": [4.8, 5.9], "doubts": ["Some of these results are doubtful; see the notes after them."], "results": {"r²SCAN": {"specific_resistance_fOhm_m2": 1.65, "conductance_per_fOhm_m2": 0.3044, "perfect_crystal's_ballistic_conductance_per_fOhm_m2": 0.611, "percent_of_channels_reflected": 50.2, "program's_estimate_of_the_k_sum's_error_in_the_conductance_percent": 0.7}, "PBEsol": {"specific_resistance_fOhm_m2": 1.61, "conductance_per_fOhm_m2": 0.3077, "perfect_crystal's_ballistic_conductance_per_fOhm_m2": 0.611, "percent_of_channels_reflected": 49.7, "program's_estimate_of_the_k_sum's_error_in_the_conductance_percent": 0.7}, "LAK": {"specific_resistance_fOhm_m2": 1.62, "conductance_per_fOhm_m2": 0.3082, "perfect_crystal's_ballistic_conductance_per_fOhm_m2": 0.615, "percent_of_channels_reflected": 49.9, "program's_estimate_of_the_k_sum's_error_in_the_conductance_percent": 0.7}}, "clean_boundary's_specific_resistance_fOhm_m2": {"r²SCAN": 0.827, "PBEsol": 0.783, "LAK": 0.814}, "added_resistance_fOhm_m2": {"r²SCAN": 0.822, "PBEsol": 0.831, "LAK": 0.805}, "added_as_percent_of_the_clean": {"r²SCAN": 99, "PBEsol": 106, "LAK": 99}, "agreement": "All 3 methods with a value have it raise the resistance, by 99% to 106%.", "in_r²SCAN": {"guest's_neighbours_within_1.25_times_its_shortest_bonds_A": {"Si": [2.45, 2.49, 2.59, 2.64, 2.71, 2.91, 2.94, 3.0, 3.07], "Ti": [2.87, 2.89]}, "widening_over_the_clean_boundary_A": 0.11, "grains'_slide_from_the_start_A": 0.2, "largest_change_in_a_distance_under_3.5_A_from_the_start_A": 0.23, "guest's_Bader_charge_e": -0.1}, "notes_on_the_results": {"doubts": ["In r²SCAN and PBEsol and LAK this cell or the clean one lacks the second, refined self-consistent run, so their difference is less sure."]}}], "the_boundary": {"about": "In r²SCAN, for the clean boundary in the periodic bicrystal. A bond joins unlike atoms within 3.47 Å. An atom is disturbed if its neighbours lie, as a root mean square, over a tenth of the shortest bond from their places in either grain.", "lattice_constants_A": [4.779, 8.228, 8.521], "energy_J_m2": 0.273, "excess_volume_A3_per_A2": 0.12, "repeat's_area_A2": 28.3, "the_boundary's_plane_is": "a mirror", "disturbed_atoms_per_nm2": 35.3, "net_bonds_missing_per_nm2": 0.0, "shortest_distances_A": {"bicrystal": {"Si–Si": 2.31, "Si–Ti": 2.48, "Ti–Ti": 3.18}, "bulk": {"Si–Si": 2.52, "Si–Ti": 2.55, "Ti–Ti": 3.19}}}, "structure_at_3.53_guests_per_nm2": {"guest's_place_among_the_atoms_between_counted_from_0": 18, "repeat_in_the_plane_A": [[4.7789, 0.0, 0.0], [0.0, 5.9227, 0.0]], "lower_crystal": {"fills_the_heights_below_A": 2.532, "vectors_A": [[-4.7789, 0.0, 0.0], [0.0, -5.9227, 0.0], [2.3894, 2.8576, 2.9596]], "atoms_A": [["Ti", 4.176, 1.476, 5.972], ["Ti", 2.981, 1.58, 3.013], ["Si", 1.786, 0.755, -0.909], ["Si", 1.786, 2.612, 1.015], ["Si", 2.981, -0.349, 1.015], ["Si", 2.981, 3.509, 5.01]]}, "atoms_between_A": [["Ti", 1.786, 4.54, 3.014], ["Ti", 2.984, 1.577, 3.013], ["Si", 4.178, 5.467, 3.975], ["Si", 0.593, 2.507, 3.972], ["Si", 2.988, 3.503, 5.003], ["Si", 1.784, 0.544, 5.003], ["Ti", 4.18, 1.473, 5.968], ["Ti", 0.597, 4.433, 5.971], ["Si", 2.982, 5.353, 6.915], ["Si", 1.797, 2.386, 6.929], ["Si", 4.175, 3.384, 7.939], ["Si", 0.607, 0.448, 7.949], ["Ti", 1.783, 4.312, 8.936], ["Ti", 2.991, 1.365, 8.962], ["Si", 4.178, 5.121, 9.783], ["Si", 0.59, 2.286, 9.945], ["Si", 1.758, 0.221, 10.784], ["Si", 2.992, 3.315, 10.904], ["Si", 4.121, 0.938, 11.563], ["Ti", 0.559, 4.277, 12.013], ["Si", 2.988, 3.338, 13.206], ["Si", 1.674, 0.389, 13.218], ["Si", 0.413, 2.402, 14.044], ["Si", 4.06, 5.379, 14.108], ["Ti", 1.657, 4.463, 15.058], ["Ti", 2.839, 1.518, 15.112], ["Si", 4.063, 3.58, 16.018], ["Si", 0.464, 0.586, 16.028], ["Si", 1.644, 2.555, 17.075], ["Si", 2.846, 5.492, 17.082], ["Ti", 4.037, 1.624, 18.021], ["Ti", 0.458, 4.581, 18.043], ["Si", 2.846, 3.654, 18.995], ["Si", 1.645, 0.69, 18.995], ["Si", 4.036, 5.617, 20.03], ["Si", 0.449, 2.652, 20.029], ["Ti", 2.841, 1.725, 20.992], ["Ti", 1.644, 4.687, 20.989]], "upper_crystal": {"fills_the_heights_above_A": 21.472, "vectors_A": [[4.7789, 0.0, 0.0], [0.0, 5.9227, 0.0], [-2.3894, -2.8576, 2.9596]], "atoms_A": [["Ti", 2.841, 1.727, 20.991], ["Ti", 4.035, 1.623, 18.032], ["Si", 5.23, 2.448, 14.11], ["Si", 5.23, 0.59, 16.034], ["Si", 4.035, 3.552, 16.034], ["Si", 4.035, -0.306, 20.029]]}}, "run_times": ["r²SCAN relaxation between two leads, in our DFT code (66 atoms): 9 s on one H200.", "r²SCAN relaxation of a bicrystal and its third vector, in our DFT code (192 atoms): 230 s on 32 vCPUs (AMD EPYC).", "r²SCAN relaxation of a bicrystal and its third vector, in our DFT code (192 atoms): 12 s on one H200.", "r²SCAN relaxation between two leads, in our DFT code, 2 runs (66 to 264 atoms): 70 to 601 s each on 32 vCPUs (AMD EPYC).", "r²SCAN transmission in our DFT code (392 atoms): 479 s on one H100.", "PBEsol transmission in our DFT code (392 atoms): 517 s on one H100.", "LAK transmission in our DFT code (392 atoms): 748 s on one H100.", "r²SCAN transmission in our DFT code, 2 runs (98 atoms): 611 to 1,299 s each on 32 vCPUs (AMD EPYC, Intel Xeon).", "PBEsol transmission in our DFT code, 2 runs (98 atoms): 476 to 2,544 s each on 32 vCPUs (Intel Xeon).", "LAK transmission in our DFT code, 2 runs (98 atoms): 1,517 to 4,208 s each on 32 vCPUs (Intel Xeon).", "r²SCAN relaxation of a bicrystal and its third vector, in our DFT code, 2 runs (48 atoms): 20 to 54 s each on 16 vCPUs (AMD EPYC)."]}